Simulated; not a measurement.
{"formula": "UPd2Ga", "space_group": "Pnma", "property": "orbital make-up of the electronic states", "method": {"name": "r²SCAN, with Löwdin's projections of the states", "program": "our DFT code", "known_error": "In our tests on 61 crystals, our DFT code and VASP agreed within 0.05 eV on a centre and 1 point on a share nine times in ten, but another choice of orbitals often changes a share by 10 to 60% of itself, and typically moves a centre by 0.1 eV, or by 0.3 for an early metal's d and 0.7 for a metal's p."}, "notes": ["Our DFT code projects the states on free atoms' orbitals, made orthogonal by Löwdin's method, and our own script averages over energy, so counts and shares are approximate.", "A shell's centre is the mean energy of the middle 80% of its filled states, over all its element's atoms, and its marks are the means around their 10% and 90% points. Its count includes its share of the bonds, so a formally empty shell has one too.", "Energies are from the Fermi level, and states are counted down to −12 eV, or −17 for U 6d, Ga 4s and Ga 4p. A shell may have gaps between its marks, so its centre is a mean and needn't be a level. Weight in a distant band can pull a mark far out, and the centre too.", "In reality the 5f states of U are much changed by spin–orbit coupling and by correlation, which are left out, so their figures are only a rough guide.", "Densities of states are of both spins, and are converged to about 5%, except beside narrow peaks and in dips. Those at the Fermi level are averaged over about 0.1 eV, so beside a steep edge they take in its tail.", "The rest of the states lies in shells that aren't named, such as most elements' outer s, or in no orbital, as between the atoms. Most metals' empty p shells aren't projected on, so their neighbours' counts and shares take in part of that weight.", "The d shell of U is wide enough to take in part of the neighbours' states, so its weight in the filled states and at the Fermi level can be too high.", "The remaining notes are on the crystal's structure and ground state.", "A partly filled 5f shell has several states in r²SCAN, and a calculation can end in one that is up to 0.1 eV per atom above the lowest, with another gap and another ranking of the magnetic orders. In our tests, r²SCAN's volumes for metals with moments on uranium ran from 4% too small to 7% too large.", "DFT can miss strong correlation in the 5f bands of uranium, so the real states at the Fermi level may be quite different.", "r²SCAN can give a metal moments that are too large, or that the real one lacks, and can choose the wrong order."], "caution": "The crystal's structure or ground state is in some doubt; see the notes after the results.", "structure": {"cell": {"a": 7.459, "b": 7.079, "c": 5.701}, "sites": [["U", "4c", 0.0332, 0.25, 0.1493], ["Pd", "8d", 0.1817, 0.052, 0.5794], ["Ga", "4c", 0.3833, 0.25, 0.8443]], "relaxed_in": "r²SCAN", "starting_structure": "a calculated one from the Materials Project"}, "values": {"filled_shells": {"U 6d": {"electrons_per_atom": 2.4, "centre_eV": -2.86, "lower_mark_eV": -6.3, "upper_mark_eV": -0.5}, "U 5f": {"electrons_per_atom": 3.0, "centre_eV": -0.5, "lower_mark_eV": -2.3, "upper_mark_eV": -0.2}, "Pd 4d": {"electrons_per_atom": 9.2, "centre_eV": -3.53, "lower_mark_eV": -4.8, "upper_mark_eV": -2.2}, "Ga 4s": {"electrons_per_atom": 1.1, "centre_eV": -6.96, "lower_mark_eV": -8.3, "upper_mark_eV": -2.0}, "Ga 4p": {"electrons_per_atom": 2.1, "centre_eV": -2.95, "lower_mark_eV": -5.2, "upper_mark_eV": -0.5}}, "states_at_the_fermi_level_per_eV_per_atom": 0.56, "mean_states_per_eV_per_atom_in_ranges_from_the_fermi_level": {"−1.5 to 0 eV": 0.86, "−0.3 to 0 eV": 1.2, "0 to 0.3 eV": 0.6, "0 to 1.5 eV": 0.96}, "shares_at_the_fermi_level_percent": {"U 5f": 46, "U 6d": 18, "Ga 4p": 14, "Pd 4d": 13, "Ga 4s": 2, "the rest": 8}, "states_at_the_fermi_level_per_eV_per_atom_of_its_element": {"U 6d": 0.4, "U 5f": 1.04, "Pd 4d": 0.14, "Ga 4s": 0.042, "Ga 4p": 0.32}}, "ground_state": {"method": "r²SCAN", "program": "our DFT code", "energy_above_hull_meV_per_atom": 2, "magnetic_order": "antiferromagnetic"}, "notes_on_the_results": {"notes": ["Within 1.5 eV of the Fermi level the density of states, per eV and atom and averaged over about 0.1 eV, is highest (1.98) at +1.45 eV. Within 1.5 eV of the Fermi level it is lowest (0.33) at −1.35 eV.", "The remaining notes are on the crystal's structure and ground state.", "The ground state's moments on uranium are the spins alone, without the orbital moments that spin–orbit coupling brings. The real moments on uranium, and their order, may be quite different, and in many such metals they vanish.", "In its magnetic order, a distortion shifts atoms by up to 0.02 Å, which is averaged out in the structure that is given.", "Spin–orbit coupling takes the ground state's density of states at the Fermi level from 0.56 to 0.72 per eV per atom. So large a change may come from a sharp peak, and is then unreliable."]}, "run_times": {"this_property": ["Our DFT code, r²SCAN single point with density of states (32 atoms, 80 k-points, 576-point k-mesh for the density of states, spin-polarised): 9.6 min on 16 vCPUs (AMD EPYC)."]}}